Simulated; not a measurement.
{"fragment": "Hf(HCl)NCl", "formula": "HfHNCl2", "face": "HfN(100)", "about": "Part of a network of reactions for the thermal atomic layer deposition of HfN on itself. The slab was cut from the crystal at rev-vdW-DF2's lattice (a = 4.529 Å), and is 6.9 Å thick, with its lowest 50% of atoms held and Hf and N outermost. In rev-vdW-DF2 it had the lowest surface energy of 6 endings with the film's own formula, of 6 low-index faces that aren't polar, each in its smallest cell. In rev-vdW-DF2's tests of this slab with Cl, CO and an adatom, a finer k-mesh than the energies' moved an energy of adsorption by up to 0.02 eV (1.1%), a wider cell (where the site was the same) by 0.01 eV (0.6%), and more held layers by 0.07 eV (3.0%), where the percentages are of those energies' mean size. Its low work function can bring the program's warning of density in the vacuum, but 7.5 Å more vacuum moved the energies of NH₃, NH₂ and Br by at most 0.001 eV (0.1% of their binding). Vibrations are taken on a rigid slab, so by the reduced mass the stretch of a bond to one of its N, other than H's, can be a quarter or more too low.", "method": "Plane-wave PAW DFT. rev-vdW-DF2 made the structures and vibrations, from starts that learned potentials proposed, and r²SCAN+rVV10, optB88-vdW and RPBE are single points on those structures. optB88-vdW is close kin to rev-vdW-DF2, so their agreement shows little, and RPBE has no dispersion, so it binds large fragments too weakly. A star marks what is adsorbed. Each fragment is alone in its cell on a clean face, where a film that grows is crowded and rough. Energies are electronic, with no zero-point energy unless they say so. The slab is Hf40N40, with its lowest 40 atoms held, in a cell of 1.03 nm² by 25 Å, with a dipole correction. Its k-mesh is 2×2 shifted for structures and 3×3 for energies, which are extrapolated from a Gaussian smearing of 0.2 eV. Each energy had a search for lower electronic states. rev-vdW-DF2's also tested for a magnet, and the other methods have spin only where it found one. Free molecules and solids were relaxed in rev-vdW-DF2 too, in cells and meshes of their own, and each method has one cutoff for them and the slab. Atoms count as bonded within 1.22 times the sum of their covalent radii plus 0.1 Å, and hollows of different stacking aren't told apart. Wavenumbers are with the slab held still, so by the reduced mass the stretch of a bond to one of its atoms is too low, by up to about half where that atom is much the lighter.", "search": "The learned potential PET-MAD relaxed 112 starts, which were made by docking it at random sites. It then tried 64 changes to the lowest. Another learned potential relaxed 144 more starts. DFT relaxed 3 of the proposed structures.", "known_errors": ["Against 9 binding energies of H, O and small molecules on Ru, Rh and Ir, derived from measurements, the mean absolute error was 0.33 eV (29% of the mean size) in rev-vdW-DF2, 0.49 (43%) in r²SCAN+rVV10, 0.33 (29%) in optB88-vdW and 0.29 (25%) in RPBE. In rev-vdW-DF2, all of them were too strong. RPBE's error is mostly that of NH₃ and two alkanes, which it binds too weakly or not at all. In rev-vdW-DF2, 7 differences between them of over 0.2 eV (0.61 on average) were 25% off, and 100% had the right sign. So rev-vdW-DF2 missed our pass mark (0.2 eV and 25%, with differences under 50% off and 85% right in sign). Trends between faces are barely tested. No measured case had a halogen, a precursor or a large ligand, or was on Mo or a compound.", "In all 26 whole reactions that were checked against tabulated enthalpies (of metal halides, carbonyls and RuO₄), all four methods put the way from the gaseous precursor to the film too far uphill, by a mean 1.6 to 1.9 eV a molecule (47% to 57% of the mean size). Their spread doesn't show this error, and how it's shared among the steps is unknown.", "A random 75 early fragments were searched again, about three times as hard and from another seed. In rev-vdW-DF2 that found a state over 0.1 eV lower (3% of a mean formation energy) in 6 of them, by at most 0.8 eV. The larger ones among them had had about 50 to 65 starts on PET-MAD, where later ones have 112."], "first_starts_that_became_something_else_on_PET-MAD": {"HfNCl2* + H*": 61, "Hf(NH)Cl2*": 27, "HfHNCl2*": 11}, "formation_energy_eV": {"reaction": "Hf(solid) + 2 HCl(g) + NH3(g) → Hf(HCl)NCl* + 2 H2(g)", "rev-vdW-DF2": -2.86, "r²SCAN+rVV10": -3.37, "optB88-vdW": -3.27, "RPBE": -1.89, "range": "1.48 eV, 52% of their mean size (0.51 eV without RPBE)", "signs": "agree"}, "in_rev-vdW-DF2": {"bonded": "Hf to 4 Hf and 1 N; Cl to 1 Hf; N to 1 Hf", "bonds_to_the_slab_Å": {"Hf1–N(s)": [2.12], "Hf1–Hf(s)": [2.98, 3.19, 3.19, 3.24], "Cl4–Hf(s)": [2.65], "N5–Hf(s)": [1.96]}, "own_bonds_Å": {"Hf1–Cl2": 2.79, "Cl2–H3": 1.3, "Hf1–Cl4": 2.66, "Hf1–N5": 1.91}, "bader_charge_e": -0.85, "bader_charges_e": {"Hf1": 1.35, "Cl2": -0.3, "H3": 0.31, "Cl4": -0.77, "N5": -1.45}, "work_function_eV": {"clean": 2.87, "with_it": 3.29}, "d_band_centre_of_the_bonded_atoms_when_clean_eV": 1.44, "largest_move_of_a_slab_atom_Å": 0.38, "wavenumbers_cm-1": "15 41 64 72 97 121 158 166 176 212 257 378 638 725 2737", "poses_and_their_eV_above_it_on_the_structures_mesh": [["Hf to 4 Hf and 1 N; Cl to 1 Hf; N to 1 Hf", 0.0], ["Hf to 4 Hf and 1 N; Cl to 1 Hf; N to 1 Hf", 0.1]], "structure_Å": "Hf1 0.00 0.00 2.12; Cl2 0.01 0.03 4.91; H3 0.59 1.19 5.02; Cl4 1.17 2.34 2.59; N5 -0.86 -1.71 2.15; Hf(s) 1.08 2.15 -0.05; Hf(s) 2.12 -1.00 -0.05; Hf(s) -2.07 1.10 -0.04; Hf(s) -1.03 -2.06 0.23; N(s) 0.03 0.05 0.00"}, "run_times": ["a search for a fragment's poses with the learned potential PET-MAD (85 atoms): 811 s on 16 vCPUs (Intel Xeon).", "relaxations with a learned potential, and not DFT (85 atoms): 25 s on one shared H100.", "rev-vdW-DF2 relaxation of a slab, 4 runs (80 to 85 atoms): 41 to 1,301 s each on 16 vCPUs (AMD EPYC, Intel Xeon).", "rev-vdW-DF2 single point on a slab, with a search for lower electronic states, 3 runs (80 to 85 atoms): 50 to 641 s each on 16 vCPUs (AMD EPYC, Intel Xeon).", "r²SCAN+rVV10 single point on a slab, with a search for lower electronic states, 2 runs (80 to 85 atoms): 185 to 191 s each on 16 vCPUs (AMD EPYC).", "optB88-vdW single point on a slab, with a search for lower electronic states, 2 runs (80 to 85 atoms): 68 to 322 s each on 16 vCPUs (AMD EPYC, Intel Xeon).", "RPBE single point on a slab, with a search for lower electronic states, 2 runs (80 to 85 atoms): 50 to 60 s each on 16 vCPUs (AMD EPYC).", "rev-vdW-DF2 force constants of an adsorbate by finite differences in the DFT code (85 atoms): 1,033 s on 16 vCPUs (Intel Xeon)."]}